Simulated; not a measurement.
{"formula": "Rb2RuBrCl5", "space_group": "I4mm", "property": "magnetic ordering temperature, exchange couplings and magnons", "method": {"name": "r²SCAN+rVV10 fit to collinear orders' energies, with a classical Monte Carlo", "program": "The DFT code and UppASD 6.0.2", "known_error": "On insulators in our tests, it came within a quarter of the measured ordering temperature for 8 of 17, and was mostly too high."}, "notes": ["These values belong to the calculated collinear order, which may well not be the real one, and another order would have others.", "The couplings are from the energies of collinear orders, with the relaxed crystal held. 10 runs were made, in cells of up to 36 atoms. The k-meshes have 24 to 50 points. The order's distortion, which is averaged out of the structure, is left out of these runs too. It lowers the calculated order, so the model can understate that order's stability and its ordering temperature.", "The Curie–Weiss temperature is much rougher than an ordering temperature, and can have the wrong sign where couplings compete.", "With the same couplings, quantum spins S would have mean-field and Curie–Weiss temperatures (S + 1)/S times as large as these classical ones.", "The remaining notes are on the crystal's structure and ground state.", "Without a U, the gap in r²SCAN+rVV10 of a compound with moments on an open d shell can be several times too narrow.", "r²SCAN+rVV10 can choose the wrong magnetic order, or give one to a crystal that really has none."], "caution": "Some of these results are doubtful; see the notes after them.", "values": {"neel_temperature_K": null}, "structure": {"cell": {"a": 6.973, "c": 10.018}, "sites": [["Rb", "4b", 0, 0.5, 0], ["Ru", "2a", 0, 0, 0.2505], ["Br", "2a", 0, 0, 0.0022], ["Cl", "2a", 0, 0, 0.4863], ["Cl", "8c", 0.2365, 0.2365, 0.2498]], "relaxed_in": "r²SCAN+rVV10", "starting_structure": "a calculated one from the Alexandria database"}, "ground_state": {"method": "r²SCAN+rVV10", "program": "dft", "energy_above_hull_meV_per_atom": 3, "magnetic_order": "antiferromagnetic"}, "notes_on_the_results": {"notes": ["Those differ slightly, which adds to the error of any difference between the runs, and can by itself fail a check.", "The fit is too poor for any of the figures below to be given as a value. Such a misfit comes from couplings of more than two spins, from orbitals that are filled differently in different orders, or from longer couplings than could be fitted.", "They are fitted to E = −Σ J e·e over pairs of unit vectors, so a positive J favours parallel spins. There are 2 couplings, out to 7.0 Å, which take in those of longer bonds. Of the couplings, 1 is too small to tell from none, and taken as none. The fit misses the energies by 6.9 meV per spin, where those energies span 29 meV per spin. The spins are Ru 2.0 μB, by the orders' net moments.", "The chief couplings in meV, each with the first atom's number of such neighbours and how their spins lie: Ru–Ru −4.29 (4 at 6.97 Å, 75% opposed).", "All of one atom's couplings add up to: Ru +8.57 meV. In such a sum each counts as positive where it favours this order. In the model, parallel spins lie 13 meV per spin above this order, with the structure held.", "Cooled in UppASD, the model ends in a spiral or canted state, 4.3 meV per spin below this order. That gain is 50.0% of the cooled state's energy. In that state the Ru–Ru pairs at 6.97 Å that are parallel in this order have a mean cosine of −1.00. The gain is under twice what the fit misses its own energies by, so it doesn't show which state is really lower.", "In a classical Monte Carlo (UppASD) the cooled state orders at 28 K, against 66 K in mean field. That state isn't the collinear order that was calculated. In one direction its order has next to no stiffness, since its layers or chains are hardly coupled or since couplings cancel, and a lone layer or chain of such spins never quite orders. So the Monte Carlo's figure is only an estimate: the temperature at which the order spreads across the finite sample that was simulated, or across one of its layers. Whether and where the real crystal orders would depend on its anisotropy and on quantum fluctuations, which are left out. The Curie–Weiss temperature is −66 K for these classical spins.", "The remaining notes are on the crystal's structure and ground state.", "In its magnetic order, a distortion strains the crystal by up to 0.2%, which is averaged out in the structure that is given.", "The ground state leaves out spin–orbit coupling, which is strong on Ru, and can change or remove the moments, and with them the order and any gap."]}, "run_times": {"this_property": ["r²SCAN+rVV10 single point, 7 runs (spin-polarised): from 14 s (18 atoms, 36 k-points) to 68 s (36 atoms, 24 k-points) on 16 vCPUs, summing to 4.6 min.", "r²SCAN+rVV10 single point (18 atoms, 36 k-points, spin-polarised): 39 s on 4 vCPUs (Intel Xeon).", "r²SCAN+rVV10 single point (18 atoms, 36 k-points, spin-polarised): 1.9 min on 4 vCPUs (Intel Xeon).", "r²SCAN+rVV10 single point (18 atoms, 36 k-points, spin-polarised): 38 s on 16 vCPUs (Intel Xeon).", "UppASD, classical Heisenberg Monte Carlo temperature scan with the model's ground state (4 spins and 8 couplings per cell, supercells of some thousands of spins): 1.9 min on 16 vCPUs (Intel Xeon).", "Together these used 2.1 vCPU-hours."]}}